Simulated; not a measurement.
{"formula": "PbMgGeCl6", "space_group": "P-31c", "property": "relaxed structure and formation energy", "method": {"name": "r²SCAN+rVV10", "program": "dft"}, "notes": ["A learned potential took the relaxation's first steps, and DFT finished it. No distortion of lower symmetry was looked for, except any that an order of spins or orbitals brings, so the crystal may be unstable against one.", "The values with spin–orbit coupling rest on a further run, with no atom moved. All the others leave it out. In our tests on four compounds of Pb, formation energies lay 0.12 eV per atom below measured enthalpies on average without the coupling, and 0.03 below with it.", "The hull is built from a list of measured and predicted phases of these elements, in the same method. Most of those were relaxed by a learned potential and then loosely by DFT, which in a few left the potential's cell as it was.", "Without spin–orbit coupling, which lowers free atoms of Tl, Pb, Bi and Po, the cohesive energy is too high.", "The formation energy is relative to fcc Pb, hcp Mg, diamond Ge and Cl₂ molecules.", "Our list of phases has no other structure of this formula, so none was compared.", "Without spin–orbit coupling, the gap in r²SCAN+rVV10 of a halide of Tl or Pb is typically about 10% too narrow.", "With spin–orbit coupling a gap in r²SCAN+rVV10 is usually too narrow, so it needn't be nearer the real one than the gap without."], "values": {"formation_energy_eV_per_atom": -1.498, "energy_above_hull_meV_per_atom": 54, "cohesive_energy_eV_per_atom": 3.37, "band_gap_eV": 3.25, "gap_is_direct": true, "least_direct_gap_eV": 3.25, "density_g_per_cm3": 3.65, "volume_Å3_per_atom": 26.1, "magnetic_order": "none", "formation_energy_with_spin_orbit_eV_per_atom": -1.462, "band_gap_with_spin_orbit_eV": 2.47, "least_direct_gap_with_spin_orbit_eV": 2.47, "dimensions_of_bonding": 3, "is_polar": false, "nearest_neighbours_Å": {"Mg–Cl": 2.5, "Ge–Cl": 2.65, "Pb–Cl": 2.89}, "neighbours": {"Pb": "6 Cl at 2.89 Å [PbCl₆ octahedron]", "Mg": "6 Cl at 2.50 Å [MgCl₆ octahedron, angles 87 to 94°]", "Ge": "6 Cl at 2.65 Å [GeCl₆ octahedron, angles 81 to 94°]", "Cl": "1 Mg at 2.50 Å, 1 Ge at 2.65 Å and 1 Pb at 2.89 Å"}, "shortest_distances_of_other_pairs_Å": {"Mg–Ge": 3.83}, "lowest_mixture_of_other_formulas": [{"formula": "MgCl2", "space_group": "R-3m", "share_of_atoms": 0.333, "formation_energy_eV_per_atom": -2.229, "structure_is_from": "the Materials Project"}, {"formula": "PbCl2", "space_group": "Pnma", "share_of_atoms": 0.333, "formation_energy_eV_per_atom": -1.464, "structure_is_from": "the Materials Project"}, {"formula": "GeCl4", "space_group": "P2_1/c", "share_of_atoms": 0.278, "formation_energy_eV_per_atom": -1.155, "structure_is_from": "the Materials Project"}, {"formula": "Ge", "share_of_atoms": 0.056}], "energy_above_that_mixture_meV_per_atom": 54}, "structure": {"cell": {"a": 6.642, "c": 12.296}, "sites": [["Pb", "2b", 0, 0, 0], ["Mg", "2c", "1/3", "2/3", 0.25], ["Ge", "2d", "2/3", "1/3", 0.25], ["Cl", "12i", 0.0172, 0.3687, 0.1322]], "relaxed_in": "r²SCAN+rVV10", "before_relaxation": {"source": "a calculated one from the Alexandria database", "space_group": "P-31c", "cell": {"a": 6.729, "c": 12.562}, "sites": [["Pb", "2b", 0, 0, 0], ["Mg", "2c", "1/3", "2/3", 0.25], ["Ge", "2d", "2/3", "1/3", 0.25], ["Cl", "12i", 0.0172, 0.3666, 0.1342]]}}, "notes_on_the_results": {"notes": ["Through its 6 Cl, Pb shares corners with 6 Mg and 6 Ge. Through its 6 Cl, Mg shares edges with 3 Ge, and corners with 6 Pb. Through its 6 Cl, Ge shares edges with 3 Mg, and corners with 6 Pb.", "No moments survive from a start with parallel spins.", "The band gap is direct, at Γ. The conduction bands are as low at a point near k = (0.42, −0.2, 0.38), to within 0.01 eV. Here k is in the reciprocal axes of the conventional cell."], "on_the_method": {"known_error": "On compounds with a large volume per atom in our tests, it missed measured formation enthalpies by 0.06 eV per atom and volumes by 1.7% on average. Its competing phases and elements may have used any of our builds. Put on one zero, their energies agreed within 0.13 meV per atom in nine of ten, but about one magnetic run in fifty ended in another state."}}, "run_times": {"relaxation_and_ground_state": ["The learned potential PET-MAD, first guess at the structure, which DFT may not use (18 atoms): 10 s on 4 vCPUs (Intel Xeon).", "r²SCAN+rVV10 single point, 2 runs (18 atoms): 11 s (18 k-points) and 20 s (32 k-points, spin-polarised) on 4 vCPUs (Intel Xeon).", "r²SCAN+rVV10 single point (18 atoms, 108 k-points): 12 s on 16 vCPUs (Intel Xeon).", "r²SCAN+rVV10 relaxation (18 atoms, 32 k-points, 6 steps): 9 s on 16 vCPUs (Intel Xeon).", "r²SCAN+rVV10 single point with band energies, 3 runs (18 atoms, 32 k-points): from 4 s (bands at 24 k-points) to 17 s (bands at 30 k-points) on 16 vCPUs, summing to 32 s.", "r²SCAN+rVV10+SOC single point with band energies, 2 runs (18 atoms, 18 k-points): 6 s (bands at 9 k-points) and 7 s (with a search for the band edges over many further k-points) on 16 vCPUs (AMD EPYC).", "Together these used 20 vCPU-minutes."]}}